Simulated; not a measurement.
{"step": "cyclo[C(CH2CH3)(SiCl2)CHCHCHCH]* → (EtCp)* + SiCl2*", "abbreviations": {"EtCp": "ethylcyclopentadienyl, C7H9"}, "face": "CoSi₂(110)", "about": "Part of a network of reactions for the thermal atomic layer deposition of CoSi2 on itself. The slab was cut from the crystal at rev-vdW-DF2's lattice (a = 5.349 Å), and is 7.6 Å thick, with its lowest 60% of atoms held and Co and Si outermost. In rev-vdW-DF2 its surface energy is 16% above that of the lowest face that was tried, (111), at chemical potentials midway between those of the film's equilibria with its two neighbouring solids. In rev-vdW-DF2's tests of this slab with Cl, CO and an adatom, a finer k-mesh than the energies' moved an energy of adsorption by up to 0.03 eV (1.8%), a wider cell (where the site was the same) by 0.02 eV (1.3%), and more held layers by 0.03 eV (1.8%), where the percentages are of those energies' mean size.", "method": "Plane-wave PAW DFT in our DFT code. rev-vdW-DF2 made the structures and vibrations, from starts that learned potentials proposed, and r²SCAN+rVV10, optB88-vdW and RPBE are single points on those structures. optB88-vdW is close kin to rev-vdW-DF2, so their agreement shows little, and RPBE has no dispersion, so it binds large fragments too weakly. A star marks what is adsorbed. Each fragment is alone in its cell on a clean face, where a film that grows is crowded and rough. Energies are electronic, with no zero-point energy unless they say so. The slab is Co40Si80, with its lowest 72 atoms held, in a cell of 1.62 nm² by 27.5 Å, with a dipole correction. Its k-mesh is 2×2 shifted for structures and 2×2 shifted for energies, which are extrapolated from a Gaussian smearing of 0.2 eV. Each energy had a search for lower electronic states. rev-vdW-DF2's also tested for a magnet, and the other methods have spin only where it found one. Wavenumbers are with the slab held still, so by the reduced mass the stretch of a bond to one of its atoms is too low, by up to about half where that atom is much the lighter. Reactants and products are each at their lowest found, and apart, from runs that aren't among those timed here. Atoms count as bonded within 1.22 times the sum of their covalent radii plus 0.1 Å, and hollows of different stacking aren't told apart.", "search": "The learned potential PET-MAD began 18 scans and 40 guesses with the bonds half made, and refined the lowest, which it also tried at 24 other places. Another learned potential climbed from 32 copies of the lowest tops. DFT tried 4 of the lowest paths, and a lower one may exist. Moves between sites and conformers are taken to be faster than the step. One calculator jumped between all these structures, which is the likely cause of any warning on its trajectory's energy.", "known_errors": ["Against 15 barriers of small molecules on Ru, Rh, Ir and NiAl, derived from measurements (three are those of functionals that match molecular beams, one of them RPBE), the mean absolute error was 0.41 eV (46% of the mean size) in rev-vdW-DF2, 0.50 (55%) in r²SCAN+rVV10, 0.35 (39%) in optB88-vdW and 0.16 (18%) in RPBE. On average rev-vdW-DF2 put the 7 from the gas 0.56 eV (77%) too low, the 5 splittings on the surface 0.29 eV (31%) too low and the 3 recombinations 0.28 eV (22%) too high. In rev-vdW-DF2, 29 differences between them of over 0.2 eV (0.87 on average) were 58% off, and 86% had the right sign. So rev-vdW-DF2 missed our pass mark (0.2 eV and 25%, with differences under 50% off and 85% right in sign). RPBE met it. Trends between faces are barely tested. No measured case had a halogen, a precursor or a large ligand, or was on Mo or a silicide.", "A random 162 steps were searched again on PET-MAD alone, about three times as hard and from another seed. In rev-vdW-DF2 its top was over 0.1 eV lower (about 14% of a typical barrier) in 24, and that much higher in 11. Only 10 of the lower ones were converged saddles that lead to the products, and those were at most 0.5 eV lower.", "As a test of the program alone, VASP made r²SCAN+rVV10 single points on the same structures for 1099 steps of smaller fragments without spin. Its barriers differed from our DFT code's by a mean 0.004 eV (0.6% of their mean size), and by at most 0.03."], "outcome": "The top is a saddle that was converged on DFT's forces, with a negative curvature along its mode. DFT relaxations from its two sides gave the structures before and after it. Those could stop at 0.05 eV/Å, so either may be a shelf and no true minimum.", "top_above_the_reactants_eV": {"rev-vdW-DF2": 0.72, "r²SCAN+rVV10": 0.83, "optB88-vdW": 0.66, "RPBE": 0.53, "range": "0.30 eV, 44% of their mean size (0.17 eV without RPBE)"}, "reaction_energy_eV": {"rev-vdW-DF2": 0.1, "r²SCAN+rVV10": 0.12, "optB88-vdW": 0.05, "RPBE": -0.23, "range": "0.35 eV, 280% of their mean size (0.07 eV without RPBE)", "signs": "differ, but only by RPBE's"}, "rates": {"about": "By transition-state theory, at kT/h over the highest in free energy of the top and the two sides, with no tunnelling, diffusion or count of equivalent paths. Where two fragments meet, a constant is per site, and is to be multiplied by both coverages. The adsorbate's atoms vibrate harmonically on a rigid slab, with imaginary modes and those under 50 cm⁻¹ raised to that, which understates the entropy of what is loosely bound.", "°C": [200, 300, 400], "forward": {"rev-vdW-DF2_zero_point_change_to_the_top_eV": -0.05, "rev-vdW-DF2_prefactor_over_the_top_at_300_°C_per_s": "2.9e+13", "log10_rate_constant_per_s": {"rev-vdW-DF2": [6.2, 7.6, 8.5], "r²SCAN+rVV10": [5.0, 6.5, 7.6], "optB88-vdW": [6.8, 8.1, 8.9], "RPBE": [8.2, 9.2, 9.9], "range": [3.2, 2.7, 2.3], "range_without_RPBE": [1.8, 1.6, 1.3]}}, "backward": {"rev-vdW-DF2_zero_point_change_to_the_top_eV": 0.02, "rev-vdW-DF2_prefactor_over_the_top_at_300_°C_per_s": "6.4e+11", "log10_rate_constant_per_s": {"rev-vdW-DF2": [5.1, 6.2, 7.0], "r²SCAN+rVV10": [4.1, 5.4, 6.3], "optB88-vdW": [5.1, 6.3, 7.1], "RPBE": [3.5, 4.9, 5.9], "range": [1.6, 1.4, 1.2], "range_without_RPBE": [1.0, 0.9, 0.8]}}}, "in_rev-vdW-DF2": {"apart": {"cyclo[C(CH2CH3)(SiCl2)CHCHCHCH]*": "Si to 1 Co; C to 1 Si; C to 1 Co (×3)", "(EtCp)*": "C to 1 Co and 1 Si (×2); C to 1 Co", "SiCl2*": "Si to 1 Co and 1 Si"}, "along_the_path": {"before": {"eV_against_the_top_on_the_structures_mesh": -0.72, "parting_C8–Si9_Å": 1.92, "bonded": "Si to 1 Co; C to 1 Co (×3); C to 1 Si"}, "top": {"eV_against_the_top_on_the_structures_mesh": 0.0, "parting_C8–Si9_Å": 2.6, "bonded": "Si to 1 Co and 1 Si; C to 1 Co (×2); C to 1 Si"}, "after": {"eV_against_the_top_on_the_structures_mesh": -0.42, "parting_C8–Si9_Å": 3.54, "bonded": "Si to 1 Co and 1 Si; C to 1 Co; C to 1 Si"}}, "at_the_top": {"bonds_to_the_slab_Å": {"Si9–Co(s)": [2.16], "Si9–Si(s)": [2.9], "C14–Co(s)": [2.23], "C16–Co(s)": [2.07], "C18–Si(s)": [1.98]}, "own_bonds_Å": {"C1–C5": 1.54, "C5–C8": 1.51, "Si9–Cl10": 2.11, "Si9–Cl11": 2.1, "C8–C12": 1.4, "C12–C14": 1.43, "C14–C16": 1.44, "C8–C18": 1.5, "C16–C18": 1.52}, "bader_charge_e": -0.59, "bader_charges_e": {"C1": 0.03, "C5": 0.07, "C8": -0.12, "Si9": 1.54, "Cl10": -0.74, "Cl11": -0.73, "C12": -0.02, "C14": -0.1, "C16": -0.17, "C18": -0.55}, "work_function_eV": {"clean": 5.1, "with_it": 4.62}, "d_band_centre_of_the_bonded_atoms_when_clean_eV": -1.15, "largest_move_of_a_slab_atom_Å": 0.23, "wavenumbers_cm-1": "138i 33 45 64 85 115 127 131 137 148 165 180 205 235 258 339 373 421 463 492 530 586 637 728 765 789 836 867 883 934 945 972 998 1027 1038 1056 1130 1197 1217 1249 1300 1320 1338 1358 1422 1443 1450 1454 2941 2946 2949 2977 2991 3016 3019 3105 3119", "structure_Å": "C1 0.00 0.00 4.87; H2 0.73 0.30 5.64; H3 -0.88 -0.43 5.37; H4 0.46 -0.79 4.26; C5 -0.39 1.22 4.02; H6 -0.80 2.00 4.69; H7 0.51 1.65 3.55; C8 -1.41 0.84 2.97; Si9 -1.67 3.28 2.10; Cl10 -3.51 3.85 2.95; Cl11 -0.37 4.37 3.34; C12 -2.78 0.70 3.19; H13 -3.36 1.26 3.92; C14 -3.33 -0.37 2.40; H15 -4.29 -0.82 2.64; C16 -2.25 -1.03 1.73; H17 -2.09 -2.12 1.79; C18 -1.03 -0.14 1.90; H19 -0.08 -0.66 2.11; Co(s) -1.27 2.87 0.01; Si(s) -1.22 5.20 -0.03; Co(s) -3.41 -0.31 0.17; Si(s) -1.13 0.58 0.06"}}, "notes": ["Whatever has over nine atoms other than H is in a wider cell than the rest. Each energy is taken against its own cell's clean slab."], "run_times": ["a search for a fragment's poses with the learned potential PET-MAD (139 atoms): 2,082 s on 16 vCPUs (Intel Xeon).", "a search for a step's saddles with the learned potential PET-MAD (139 atoms): 1,131 s on 16 vCPUs (AMD EPYC).", "rev-vdW-DF2 search for a saddle and its ends in our DFT code, with the learned potential PET-MAD choosing the steps, 2 runs (139 atoms): 2,260 to 3,177 s each on 16 vCPUs (Intel Xeon).", "rev-vdW-DF2 relaxation of a slab in our DFT code (120 atoms): 55 s on 16 vCPUs (AMD EPYC).", "rev-vdW-DF2 single point on a slab in our DFT code, with a search for lower electronic states, 3 runs (120 to 139 atoms): 70 to 523 s each on 16 vCPUs (AMD EPYC, Intel Xeon).", "r²SCAN+rVV10 single point on a slab in our DFT code, with a search for lower electronic states, 2 runs (120 to 139 atoms): 239 to 294 s each on 16 vCPUs (AMD EPYC).", "optB88-vdW single point on a slab in our DFT code, with a search for lower electronic states, 2 runs (120 to 139 atoms): 33 to 118 s each on 16 vCPUs (AMD EPYC, Intel Xeon).", "RPBE single point on a slab in our DFT code, with a search for lower electronic states, 2 runs (120 to 139 atoms): 49 to 67 s each on 16 vCPUs (AMD EPYC).", "searches for saddles and their ends with a learned potential, and not DFT (139 atoms): 26 s on one shared H100.", "rev-vdW-DF2 force constants of an adsorbate by finite differences in our DFT code, 4 runs (139 atoms): 730 to 2,251 s each on 16 vCPUs (AMD EPYC, Intel Xeon)."]}